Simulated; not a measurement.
{"property": "adsorption energy", "adsorbate": "SiHMe3", "adsorbate_name": "trimethylsilane", "adsorbate_formula": "C3H10Si", "surface": "a free monolayer of WS₂", "series": ["Adsorption of trimethylsilyl compounds, Me3SiX, on a free monolayer of WS₂, changing the group X", "Adsorption of the methylsilanes on a free monolayer of WS₂, changing the number of methyl groups", "Adsorption of SiHMe3 on layered materials, changing the material"], "definition": "The energy of the slab with one adsorbate, less those of the relaxed clean slab and the free adsorbate, so that a negative one means binding. It has no zero-point, thermal or spin–orbit term.", "method": "Plane-wave PAW DFT, with a dipole correction and Gaussian smearing of 0.01 eV, extrapolated to none. r²SCAN+rVV10 relaxed the slabs at a cutoff of 570 eV with a shifted 2×2 mesh. rev-vdW-DF2, RPBE-D3, HSE06-D3 and ωB97M-V are self-consistent single points on those structures, at 510 eV (570 for ωB97M-V). D3 is the dftd3 library's, with zero damping for RPBE and Becke–Johnson damping for HSE06. The free adsorbate is in a box, at Γ, relaxed from a conformer that the learned potential OrbMol chose. The DFT code's cutoffs are the middle of a smooth edge, and its single points have its search for lower electronic states. The slab's runs have no spin, and that with the adsorbate was tested for a magnetic state.", "slab": "The sheet has the bulk crystal's lattice, and one atom is held so that it can't drift. Its cell has 32 S and 16 W, and one adsorbate on one side, which is 0.72 per nm².", "search": "The learned potential PET-MAD with D3 and another learned potential proposed poses from 240 starts and 48 further moves. DFT took a few steps in 10 trials, and went on to relax 4. The search was for the whole molecule, and didn't look for its reactions, whose products may lie much lower. Starts were put in contact, so a barrier may lie between the gas and a structure here.", "known_errors": "Against 9 measured energies of hydrocarbons, N₂ and CO on graphite or graphene, r²SCAN+rVV10 passed our check. It missed them by 0.01 eV on average (3% of their mean), and changes between like cases by 0.02 eV (7%). The other methods' errors in the energies were 6% in rev-vdW-DF2 and 6% in RPBE-D3. None of those adsorbates had Si, so this case counts as unchecked. In 76 adsorptions of molecules on silicon and, less often, its oxide and nitride, mostly weak ones, the mean differences from our values corrected to CCSD(T) were 8% (0.05 eV) for r²SCAN+rVV10, 10% for rev-vdW-DF2, 12% for ωB97M-V, 15% for RPBE-D3 and 17% for HSE06-D3. In 70 random cases, two searches that were at least as thorough as this one differed by over 0.05 eV in five (by up to 1.2 eV, or about 50%), and in a sixth only one of them found a minimum with the molecule whole. So a lower structure is missed in a few per cent or more. In 25 cases, 1.3 to 2 times the area moved the energy by 0.02 eV on average (1%), and 0.19 at most. In 27 cases on nine crystalline faces, a slab half as thick again moved it by 0.01 eV on average (1%) and 0.08 at most, but on rutile TiO₂(110) the thickness moved it by up to 0.3 eV (12%).", "adsorption_energy_eV": {"r²SCAN+rVV10": -0.32, "rev-vdW-DF2": -0.33, "RPBE-D3": -0.43, "HSE06-D3": -0.54, "ωB97M-V": -0.41}, "agreement": "The 5 functionals agree on the sign. They span 0.22 eV, or 69% of r²SCAN+rVV10's value.", "in_r²SCAN+rVV10": {"geometry": {"about": "A bond here is a distance within 0.4 Å of the sum of two covalent radii, or 0.3 Å with H.", "binding": "No atom of it is within bonding distance of the surface, and it has no ordinary hydrogen bond.", "pair_that_comes_nearest_to_a_bond_ang": {"adsorbate H to surface S": 3.0}, "height_of_its_lowest_C_over_the_outermost_S_ang": 3.5, "largest_move_in_the_slab_but_for_H_ang": {"S": 0.0}, "shortest_distance_to_its_periodic_images_ang": 7.8}, "parts_of_the_energy_eV": {"straining_the_slab": 0.0, "straining_the_adsorbate": 0.0, "joining_the_two_in_those_shapes": -0.32}, "rVV10's_term_within_the_whole_eV": -0.27, "bader_charges_e": {"net_on_the_adsorbate's_atoms": -0.01}, "dipole_of_the_free_adsorbate_debye": 0.62, "shift_of_the_vacuum_level_on_adsorption_eV": 0.12, "structure": {"about": "In Å, from the slab's nearest atom, with z along the outward normal.", "cell_ang": [[12.682, 0.0, 0.0], [-6.341, 10.983, 0.0], [0.0, 0.0, 24.0]], "adsorbate": ["Si 0.01 1.82 4.12", "H 0.02 1.82 5.61", "C 0.09 3.60 3.52", "H -0.75 4.18 3.90", "H 0.06 3.63 2.43", "H 1.01 4.09 3.84", "C -1.56 1.01 3.52", "H -2.45 1.55 3.85", "H -1.64 -0.02 3.88", "H -1.58 0.98 2.43", "C 1.50 0.87 3.51", "H 1.47 -0.17 3.83", "H 1.54 0.88 2.41", "H 2.44 1.31 3.87"], "nearest_atoms_of_the_slab": ["S 0.00 0.00 0.00", "S -1.59 2.75 0.00", "S 1.59 2.75 0.00", "S 3.17 0.00 0.00", "S -3.17 0.00 0.00", "S 0.00 5.50 0.00", "W 1.59 0.92 -1.56", "W -1.59 0.92 -1.56", "W 0.00 3.66 -1.56", "S 1.59 -2.74 0.00"]}}, "orbital_levels_from_the_vacuum_eV": {"about": "A thin slab's edges differ from a thick crystal's, and may be those of either face. An empty level within 1.2 eV of the vacuum is left out.", "r²SCAN+rVV10": {"clean_slab_over_the_whole_zone": {"highest_filled": -5.95, "lowest_empty": -3.98}, "free_adsorbate": {"highest_filled": -7.49}, "clean_slab_on_the_mesh": {"highest_filled": -6.01, "lowest_empty": -3.9}, "with_the_adsorbate_on_the_mesh": {"highest_filled": -6.11, "lowest_empty": -4.02, "shares_of_those_on_the_adsorbate": [0.01, 0.0]}}, "HSE06": {"clean_slab_over_the_whole_zone": {"highest_filled": -6.12, "lowest_empty": -3.79}, "free_adsorbate": {"highest_filled": -8.15}, "clean_slab_on_the_mesh": {"highest_filled": -6.19, "lowest_empty": -3.69}, "with_the_adsorbate_on_the_mesh": {"highest_filled": -6.32, "lowest_empty": -3.82, "shares_of_those_on_the_adsorbate": [0.0, 0.0]}}}, "runs_below": "They are those on the slab with its adsorbate, and any that ran out of memory. The references' had like inputs, and are left out with their warnings. The first steps were stopped after six on purpose, which the DFT code can call a failure.", "run_times": ["relaxations with a learned potential, and not DFT (62 atoms): 29 s on one shared H100.", "search for poses with the learned potential PET-MAD-S 1.6.0 and D3 (62 atoms): 471 s on 16 vCPUs (AMD EPYC).", "r²SCAN+rVV10 first steps from several poses in the DFT code, 3 runs (62 atoms): 494 to 1,128 s each on 8 vCPUs (Intel Xeon).", "r²SCAN+rVV10 relaxation, 3 runs (62 atoms): 36 to 157 s each on 8 vCPUs (AMD EPYC, Intel Xeon).", "r²SCAN+rVV10 single point, 2 runs (62 atoms): 631 to 980 s each on 8 vCPUs (Intel Xeon).", "rev-vdW-DF2 and RPBE single points (62 atoms): 83 s on 8 vCPUs (Intel Xeon).", "HSE06 single point (62 atoms): 1,376 s on 8 vCPUs (Intel Xeon).", "run in the DFT code that needed more memory: 1,001 s on 8 vCPUs (AMD EPYC).", "ωB97M-V single point (62 atoms): 1,693 s on 16 vCPUs (AMD EPYC)."]}